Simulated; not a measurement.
{"material": "Cr on c-BN(110)", "family": "contacts to nitride semiconductors", "design": {"semiconductor": "c-BN", "face": "(110)", "contact": "Cr"}, "name": "Cr on c-BN(110)", "semiconductor": "c-BN", "semiconductor_face": "(110)", "contact": "Cr", "contact_structure": "bcc", "contact_space_group": "Im-3m", "spin": "none, so any magnetic order is left out", "terminating_element": null, "segregated_element": null, "method": "Periodic cells of alternating semiconductor and contact, each with two interfaces and its own orientation of the contact, which takes the strain. The learned potential PET-MAD chose each cell's endings and arrangement. Our DFT code then relaxed all but the semiconductor's middle in r²SCAN (PAW, 480 eV). A barrier joins r²SCAN's Fermi level to the bulk's HSE06 band edges through the electrostatic potential in that middle, with spin–orbit coupling in the valence edge. It and the interface energy are means of the cell's two interfaces. The interface energy is against the bulk semiconductor and the strained contact, whose strain energy is the learned potential's, at the chemical potentials given, which are in the middle of any range that is left free, and against the pure element for any added atoms. That with no reservoir has each cell at the potentials that favour it least, of those that the two crystals allow. A relaxation has settled once its forces are under 0.12 eV/Å and the next step promises under 0.03 eV, or once they are under 0.35 eV/Å and two steps have gained under 0.03 eV.", "check_against_measurements": {"summary": "This method failed its comparison with measurements on such contacts. Against published electron barriers of 13 contacts on GaN and AlN, it was 1.16 eV off (root mean square), though studies of n-type and p-type layers differ by more than that among themselves. Within one study, the difference between two contacts was 1.00 eV off, which is worse than the 0.42 eV of predicting none. AlGaN₂, BN, most compounds and interface energies are unchecked. That comparison came before the search was made to favour stoichiometric faces, and a rerun of most of its cases was still worse than predicting none. The calculated gaps of GaN and AlN are 3.15 and 5.61 eV, against a measured 3.43 (Liu et al., MRS Proceedings) and 6.02 (Physical Review B 82, 075208, 2010). So these values are this method's, and aren't known to be a real contact's.", "properties": {}}, "notes": ["with one cell, the barrier is that of the arrangement found, and another search could give a different one", "every interface is clean and at 0 K; the search lets the outer 3 to 4 Å of each crystal mix, which for a reactive metal can take up most or all of the contact, as that may be only 11 Å thick", "the search is short and can miss the lowest arrangement, and the barriers have no image lowering or band bending", "the k-mesh is shifted to leave out the zone's centre, so states at a band's very edge aren't sampled; a negative barrier means that the Fermi level lies in the band, and its size is rough", "VASP supplied the band edges' small steps from the k-mesh to the true extrema, and the spin–orbit shift", "in choosing the cells, any more or less N than a stoichiometric face has was priced at whichever end of the semiconductor's range of chemical potentials favours it least"], "electron_barrier_eV": 2.92, "hole_barrier_eV": 2.86, "hse06_band_gap_eV": 5.78, "interface_energy_J_per_m2": 3.78, "interface_energy_with_no_reservoir_J_per_m2": 3.78, "values_are": "means over the cells", "cells_without_a_result": 0, "barrier_standard_error_eV": 0.27, "barrier_standard_error_is": "from the 0.27 eV by which such a contact's cells usually scatter", "chemical_potentials_against_the_elements_eV": {"B": -1.32, "N": -1.32, "Cr": 0.0}, "cells": [{"contact_face": "(110)", "contact_strains_percent": [4.3, 4.3], "area_angstrom2": 36.9, "formula": "B64Cr42N64", "electron_barrier_eV": 2.92, "hole_barrier_eV": 2.86, "interface_energy_J_per_m2": 3.78, "k_mesh": [6, 4, 1], "largest_force_eV_per_angstrom": 0.349, "relaxation_settled": true, "thickest_mixed_layer_angstrom": 0.0, "contact_atoms": 42, "contact_atoms_over_3.6_angstrom_from_the_semiconductors": 30, "structure_from_the_learned_potential": {"lattice_angstrom": [[5.11, 0.0, 0.0], [0.0, 7.227, 0.0], [-2.138, 0.592, 34.341]], "species": ["Cr", "Cr", "Cr", "Cr", "Cr", "Cr", "Cr", "Cr", "Cr", "Cr", "Cr", "Cr", "N", "N", "N", "N", "B", "B", "B", "B", "B", "N", "B", "B", "N", "B", "N", "N", "N", "N", "N", "N", "B", "B", "B", "B", "B", "N", "B", "B", "B", "N", "N", "N", "N", "B", "B", "N", "N", "B", "B", "N", "N", "N", "N", "N", "B", "B", "B", "B", "N", "N", "N", "N", "B", "B", "B", "B", "N", "N", "N", "N", "B", "B", "B", "B", "N", "N", "N", "N", "B", "B", "B", "B", "N", "N", "N", "N", "B", "B", "B", "B", "N", "N", "N", "N", "B", "B", "B", "B", "N", "B", "N", "B", "B", "N", "B", "N", "N", "N", "B", "N", "B", "N", "B", "B", "B", "B", "B", "N", "B", "N", "N", "N", "N", "N", "B", "B", "B", "N", "N", "B", "B", "B", "B", "B", "N", "N", "N", "N", "Cr", "Cr", "Cr", "Cr", "Cr", "Cr", "Cr", "Cr", "Cr", "Cr", "Cr", "Cr", "Cr", "Cr", "Cr", "Cr", "Cr", "Cr", "Cr", "Cr", "Cr", "Cr", "Cr", "Cr", "Cr", "Cr", "Cr", "Cr", "Cr", "Cr"], "cartesian_positions_angstrom": [[1.189, 2.971, -13.278], [3.744, 2.971, -13.278], [4.564, 0.535, -13.236], [2.009, 0.535, -13.236], [0.353, 5.371, -13.187], [2.908, 5.371, -13.187], [0.202, 1.79, -11.408], [2.757, 1.79, -11.408], [2.117, 4.056, -11.305], [4.672, 4.056, -11.306], [1.232, 6.585, -11.257], [3.787, 6.586, -11.258], [2.57, 2.7, -9.566], [0.022, 2.703, -9.566], [2.538, 6.293, -9.527], [5.091, 6.295, -9.527], [1.314, 1.853, -9.517], [3.871, 1.862, -9.519], [1.258, 5.435, -9.475], [3.814, 5.435, -9.479], [2.552, 0.018, -8.295], [1.278, 0.902, -8.298], [0.006, 3.607, -8.293], [2.562, 3.605, -8.294], [3.832, 0.906, -8.305], [5.105, 0.019, -8.295], [1.277, 4.487, -8.276], [3.83, 4.486, -8.285], [2.557, 6.324, -7.012], [2.555, 2.702, -7.022], [5.11, 2.697, -7.022], [5.103, 6.324, -7.014], [1.281, 1.804, -7.004], [3.83, 1.801, -7.004], [1.275, 5.428, -6.99], [3.832, 5.42, -6.998], [0.004, 0.004, -5.732], [1.282, 0.905, -5.74], [2.558, 0.002, -5.731], [2.558, 3.611, -5.737], [-0.003, 3.613, -5.737], [3.834, 0.902, -5.739], [1.278, 4.507, -5.747], [3.83, 4.516, -5.744], [2.55, 2.711, -4.467], [3.83, 1.807, -4.455], [1.274, 1.808, -4.454], [5.106, 2.711, -4.469], [5.107, 6.325, -4.47], [1.275, 5.417, -4.464], [3.829, 5.421, -4.459], [2.55, 6.326, -4.47], [3.832, 4.517, -3.194], [3.832, 0.903, -3.194], [1.278, 4.517, -3.194], [1.278, 0.903, -3.194], [0.0, 0.0, -3.194], [0.0, 3.613, -3.194], [2.555, 0.0, -3.194], [2.555, 3.613, -3.194], [0.0, 6.323, -1.916], [0.0, 2.71, -1.916], [2.555, 6.323, -1.916], [2.555, 2.71, -1.916], [1.278, 1.807, -1.916], [1.278, 5.42, -1.916], [3.832, 1.807, -1.916], [3.832, 5.42, -1.916], [1.278, 0.903, -0.639], [1.278, 4.517, -0.639], [3.832, 0.903, -0.639], [3.832, 4.517, -0.639], [2.555, 3.613, -0.639], [2.555, 7.227, -0.639], [5.11, 3.613, -0.639], [5.11, 7.227, -0.639], [2.555, 2.71, 0.639], [2.555, 6.323, 0.639], [0.0, 2.71, 0.639], [0.0, 6.323, 0.639], [3.832, 5.42, 0.639], [3.832, 1.807, 0.639], [1.278, 5.42, 0.639], [1.278, 1.807, 0.639], [3.832, 4.517, 1.916], [3.832, 0.903, 1.916], [1.278, 4.517, 1.916], [1.278, 0.903, 1.916], [0.0, 0.0, 1.916], [0.0, 3.613, 1.916], [2.555, 0.0, 1.916], [2.555, 3.613, 1.916], [0.0, 6.323, 3.194], [0.0, 2.71, 3.194], [2.555, 6.323, 3.194], [2.555, 2.71, 3.194], [1.278, 1.807, 3.194], [1.278, 5.42, 3.194], [3.832, 1.807, 3.194], [3.832, 5.42, 3.194], [3.829, 4.516, 4.467], [5.11, -0.01, 4.465], [1.274, 4.514, 4.466], [5.107, 3.615, 4.452], [2.553, 3.612, 4.46], [1.277, 0.897, 4.464], [2.559, -0.005, 4.459], [3.835, 0.904, 4.468], [5.112, 6.314, 5.749], [2.55, 2.697, 5.737], [3.83, 5.423, 5.731], [2.55, 6.32, 5.746], [1.277, 5.417, 5.73], [-0.003, 2.708, 5.736], [1.272, 1.801, 5.729], [3.832, 1.805, 5.734], [2.552, 3.613, 6.988], [-0.001, -0.01, 7.012], [5.105, 3.616, 6.994], [1.272, 4.513, 7.01], [2.551, -0.005, 7.01], [3.83, 0.893, 7.015], [1.273, 0.894, 7.012], [3.828, 4.516, 7.013], [5.101, 2.683, 8.279], [2.542, 2.68, 8.28], [1.272, 1.795, 8.287], [3.832, 1.799, 8.288], [1.264, 5.44, 8.292], [2.546, 6.318, 8.301], [5.101, 6.318, 8.306], [3.821, 5.44, 8.296], [2.524, 3.629, 9.478], [5.082, 3.634, 9.473], [2.582, 0.052, 9.513], [0.027, 0.057, 9.512], [3.803, 4.487, 9.523], [1.254, 4.491, 9.523], [1.287, 0.9, 9.566], [3.838, 0.9, 9.566], [2.5, 4.779, 11.257], [5.055, 4.779, 11.255], [0.839, 2.251, 11.301], [3.394, 2.251, 11.301], [1.475, -0.016, 11.405], [4.03, -0.016, 11.405], [4.179, 3.561, 13.184], [1.624, 3.561, 13.185], [3.279, 5.952, 13.237], [0.724, 5.952, 13.237], [5.014, 1.158, 13.275], [2.459, 1.158, 13.275], [2.455, 4.748, 15.188], [5.01, 4.748, 15.188], [4.152, 7.164, 15.216], [3.295, 2.351, 15.203], [1.597, 7.164, 15.216], [0.74, 2.351, 15.203], [3.303, 5.957, 17.168], [0.748, 5.957, 17.168], [5.006, 1.14, 17.174], [4.151, 3.555, 17.167], [2.451, 1.14, 17.174], [1.596, 3.555, 17.168], [4.158, 7.153, 19.152], [1.603, 7.153, 19.152], [0.745, 2.344, 19.125], [4.997, 4.759, 19.135], [3.3, 2.344, 19.125], [2.442, 4.759, 19.135]]}, "structure_relaxed_in_r2scan": {"lattice_angstrom": [[5.11, 0.0, 0.0], [0.0, 7.227, 0.0], [-2.148, 0.543, 34.192]], "species": ["Cr", "Cr", "Cr", "Cr", "Cr", "Cr", "Cr", "Cr", "Cr", "Cr", "Cr", "Cr", "N", "N", "N", "N", "B", "B", "B", "B", "B", "N", "B", "B", "N", "B", "N", "N", "N", "N", "N", "N", "B", "B", "B", "B", "B", "N", "B", "B", "B", "N", "N", "N", "N", "B", "B", "N", "N", "B", "B", "N", "N", "N", "N", "N", "B", "B", "B", "B", "N", "N", "N", "N", "B", "B", "B", "B", "N", "N", "N", "N", "B", "B", "B", "B", "N", "N", "N", "N", "B", "B", "B", "B", "N", "N", "N", "N", "B", "B", "B", "B", "N", "N", "N", "N", "B", "B", "B", "B", "N", "B", "N", "B", "B", "N", "B", "N", "N", "N", "B", "N", "B", "N", "B", "B", "B", "B", "B", "N", "B", "N", "N", "N", "N", "N", "B", "B", "B", "N", "N", "B", "B", "B", "B", "B", "N", "N", "N", "N", "Cr", "Cr", "Cr", "Cr", "Cr", "Cr", "Cr", "Cr", "Cr", "Cr", "Cr", "Cr", "Cr", "Cr", "Cr", "Cr", "Cr", "Cr", "Cr", "Cr", "Cr", "Cr", "Cr", "Cr", "Cr", "Cr", "Cr", "Cr", "Cr", "Cr"], "cartesian_positions_angstrom": [[1.194, 3.032, -13.262], [3.75, 3.032, -13.262], [4.576, 0.597, -13.23], [2.021, 0.597, -13.231], [0.378, 5.431, -13.164], [2.933, 5.432, -13.164], [0.245, 1.849, -11.426], [2.8, 1.849, -11.426], [2.114, 4.111, -11.308], [4.666, 4.11, -11.309], [1.217, 6.653, -11.262], [3.772, 6.654, -11.262], [2.567, 2.712, -9.576], [0.016, 2.712, -9.574], [2.53, 6.3, -9.545], [5.083, 6.305, -9.546], [1.315, 1.867, -9.525], [3.869, 1.872, -9.525], [1.245, 5.408, -9.519], [3.804, 5.408, -9.521], [2.549, 0.015, -8.322], [1.279, 0.908, -8.315], [0.005, 3.615, -8.296], [2.563, 3.614, -8.298], [3.831, 0.909, -8.318], [5.104, 0.019, -8.324], [1.276, 4.494, -8.284], [3.829, 4.497, -8.285], [2.554, 6.326, -7.025], [2.556, 2.711, -7.023], [5.109, 2.705, -7.022], [5.108, 6.328, -7.027], [1.281, 1.811, -7.02], [3.83, 1.809, -7.021], [1.277, 5.426, -7.014], [3.83, 5.427, -7.015], [-0.001, 0.002, -5.746], [1.281, 0.904, -5.749], [2.557, -0.002, -5.749], [2.558, 3.611, -5.742], [0.001, 3.614, -5.743], [3.83, 0.905, -5.75], [1.282, 4.512, -5.745], [3.832, 4.515, -5.746], [2.554, 2.708, -4.47], [3.832, 1.805, -4.47], [1.277, 1.805, -4.467], [5.11, 2.709, -4.47], [5.108, 6.322, -4.468], [1.277, 5.421, -4.469], [3.831, 5.42, -4.469], [2.555, 6.324, -4.471], [3.832, 4.517, -3.194], [3.832, 0.903, -3.194], [1.278, 4.517, -3.194], [1.278, 0.903, -3.194], [0.0, 0.0, -3.194], [0.0, 3.613, -3.194], [2.555, 0.0, -3.194], [2.555, 3.613, -3.194], [0.0, 6.323, -1.916], [0.0, 2.71, -1.916], [2.555, 6.323, -1.916], [2.555, 2.71, -1.916], [1.278, 1.807, -1.916], [1.278, 5.42, -1.916], [3.832, 1.807, -1.916], [3.832, 5.42, -1.916], [1.278, 0.903, -0.639], [1.278, 4.517, -0.639], [3.832, 0.903, -0.639], [3.832, 4.517, -0.639], [2.555, 3.613, -0.639], [2.555, 7.227, -0.639], [5.11, 3.613, -0.639], [5.11, 7.227, -0.639], [2.555, 2.71, 0.639], [2.555, 6.323, 0.639], [0.0, 2.71, 0.639], [0.0, 6.323, 0.639], [3.832, 5.42, 0.639], [3.832, 1.807, 0.639], [1.278, 5.42, 0.639], [1.278, 1.807, 0.639], [3.832, 4.517, 1.916], [3.832, 0.903, 1.916], [1.278, 4.517, 1.916], [1.278, 0.903, 1.916], [0.0, 0.0, 1.916], [0.0, 3.613, 1.916], [2.555, 0.0, 1.916], [2.555, 3.613, 1.916], [0.0, 6.323, 3.194], [0.0, 2.71, 3.194], [2.555, 6.323, 3.194], [2.555, 2.71, 3.194], [1.278, 1.807, 3.194], [1.278, 5.42, 3.194], [3.832, 1.807, 3.194], [3.832, 5.42, 3.194], [3.834, 4.518, 4.468], [5.111, -0.006, 4.47], [1.277, 4.519, 4.471], [5.11, 3.617, 4.468], [2.555, 3.616, 4.473], [1.277, 0.906, 4.478], [2.555, -0.004, 4.469], [3.834, 0.904, 4.476], [5.112, 6.317, 5.747], [2.553, 2.702, 5.747], [3.831, 5.419, 5.75], [2.551, 6.32, 5.748], [1.276, 5.416, 5.752], [0.001, 2.707, 5.744], [1.276, 1.806, 5.751], [3.833, 1.807, 5.75], [2.55, 3.612, 7.021], [0.0, -0.013, 7.025], [5.108, 3.614, 7.021], [1.275, 4.516, 7.029], [2.551, -0.007, 7.023], [3.832, 0.893, 7.026], [1.274, 0.896, 7.023], [3.829, 4.514, 7.03], [5.105, 2.679, 8.291], [2.549, 2.676, 8.292], [1.278, 1.796, 8.302], [3.838, 1.798, 8.304], [1.27, 5.426, 8.332], [2.552, 6.321, 8.323], [5.107, 6.318, 8.326], [3.822, 5.427, 8.331], [2.523, 3.59, 9.525], [5.077, 3.594, 9.522], [2.588, 0.054, 9.532], [0.033, 0.056, 9.532], [3.801, 4.481, 9.549], [1.251, 4.48, 9.551], [1.287, 0.897, 9.584], [3.842, 0.897, 9.584], [2.485, 4.807, 11.276], [5.04, 4.807, 11.275], [0.819, 2.272, 11.325], [3.375, 2.272, 11.325], [1.514, 0.009, 11.428], [4.069, 0.009, 11.428], [4.194, 3.584, 13.18], [1.639, 3.584, 13.181], [3.286, 5.977, 13.24], [0.73, 5.976, 13.24], [5.018, 1.182, 13.27], [2.463, 1.182, 13.27], [2.46, 4.763, 15.16], [5.014, 4.763, 15.16], [4.156, 7.183, 15.196], [3.308, 2.37, 15.182], [1.601, 7.183, 15.196], [0.752, 2.37, 15.182], [3.31, 5.973, 17.1], [0.755, 5.973, 17.1], [5.015, 1.154, 17.112], [4.157, 3.574, 17.093], [2.46, 1.154, 17.112], [1.602, 3.574, 17.093], [4.164, 7.163, 19.041], [1.609, 7.163, 19.041], [0.747, 2.358, 19.008], [5.005, 4.773, 19.021], [3.302, 2.358, 19.007], [2.45, 4.773, 19.021]]}}], "run_times": ["structure search with the learned potential PET-MAD, 6 runs (170 to 259 atoms): 539 to 1,801 s each on 16 vCPUs (AMD EPYC, Intel Xeon).", "r²SCAN relaxation in our DFT code (170 atoms): 216 s on 16 vCPUs (AMD EPYC).", "r²SCAN single point in our DFT code (170 atoms): 785 s on 16 vCPUs (AMD EPYC)."]}